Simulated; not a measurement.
{"formula": "Sr2ZnBi5", "space_group": "I4mm", "property": "electric field gradients and quadrupole couplings", "method": {"name": "r²SCAN+rVV10", "program": "dft", "known_error": "In our tests on 74 crystals, 83 quadrupole couplings of various elements lay typically 10% from the measured ones, and within 25% four times in five, though small ones can be far off."}, "notes": ["The gradients are for atoms at rest. Vzz is the tensor's principal value of largest size. A coupling is the size of eQVzz/h, for the isotope's tabulated quadrupole moment Q (Stone, IAEA, INDC(NDS)-0833, 2021, and for Bi arXiv:2503.19488). A site's number counts its element's sites in the structure's order. The gradients are calculated with harder PAW data than usual, which can change the gradients at elements other than Bi by about a tenth.", "Spin–orbit coupling is left out, which can move the gradients at and beside Bi. In our tests it moved some heavy elements' by next to nothing, and Bi's in Bi₂Se₃ by over half."], "caution": "Some of these results are doubtful; see the notes after them.", "structure": {"cell": {"a": 7.119, "c": 9.786}, "sites": [["Sr", "4b", 0, 0.5, 0], ["Zn", "2a", 0, 0, 0.107], ["Bi", "2a", 0, 0, 0.4904], ["Bi", "8c", 0.2414, 0.2414, 0.7497]], "relaxed_in": "r²SCAN+rVV10", "starting_structure": "a calculated one from the Alexandria database"}, "values": {"sites": {"Sr": {"Vzz_1e21_V_per_m2": 1.62, "asymmetry": 0.49, "isotope": "87Sr", "quadrupole_coupling_size_MHz": 11.9, "highest_NQR_line_MHz": 1.95}, "Zn": {"Vzz_1e21_V_per_m2": 5.08, "asymmetry": 0.0, "isotope": "67Zn", "quadrupole_coupling_size_MHz": 15.0, "highest_NQR_line_MHz": 4.5}, "Bi1": {"Vzz_1e21_V_per_m2": 47.5, "asymmetry": 0.0, "Vzz_axis": "along c (towards a neighbouring Zn)", "isotope": "209Bi", "quadrupole_coupling_size_MHz": 485, "highest_NQR_line_MHz": 80.9}, "Bi2": {"Vzz_1e21_V_per_m2": 59.4, "asymmetry": 0.57, "Vzz_axis": "at 37° to its shortest bond (to Zn)", "isotope": "209Bi", "quadrupole_coupling_size_MHz": 606, "highest_NQR_line_MHz": 98.4}}}, "ground_state": {"method": "r²SCAN+rVV10", "program": "dft", "energy_above_hull_meV_per_atom": 124, "magnetic_order": "none"}, "notes_on_the_results": {"notes": ["By Löwdin's projections, Bi1's p orbital along the axis of Vzz holds 0.94 electrons, and the two across it 1.12 each on average; Bi2's p orbital along the axis of Vzz holds 0.98 electrons, and the two across it 1.21 each on average. These counts move charge from anions to cations, so they compare only between sites with like neighbours, and to about 0.03 electron. In our tests such counts followed large changes of a gradient, but not always those of about 10%.", "At Sr and Zn, a coarser mesh of k-points may change the gradient by up to a quarter, or by 0.04 × 10²¹ V/m² where it is small."]}, "run_times": {"this_property": ["r²SCAN+rVV10 single point with electric field gradients, 2 runs (8 atoms, 800 eV cutoff): 31 s (9×9×9 k-mesh) and 46 s (1,536 k-points) on 16 vCPUs (AMD EPYC).", "r²SCAN+rVV10 single point (8 atoms, 7×7×7 k-mesh): 39 s on 4 vCPUs (Intel Xeon).", "Together these used 23 vCPU-minutes."]}}